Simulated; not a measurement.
{"formula": "Co7Ni9", "space_group": "Pm-3m", "property": "magnetocrystalline anisotropy and orbital moments", "method": {"name": "r²SCAN with spin–orbit coupling, by second variation with a local stand-in for r²SCAN's exchange–correlation kernel in the spins' response", "program": "dft", "known_error": "We haven't tested its orbital moments against measurements."}, "notes": ["Orbital moments are means over a site's atoms, within atomic spheres, in second variation, and positive where parallel to the atom's spin.", "The finest k-mesh has 256 points, with 104 empty bands and a smearing of 0.1 eV.", "An element's sites are numbered as they come in the structure.", "The remaining notes are on the crystal's structure and ground state.", "r²SCAN puts the magnetic metals Cr, Fe and Co too low in energy beside many of their compounds, so one that has been made can seem unstable, most of all where that element is among its competing phases.", "r²SCAN can give a metal moments that are too large, or that the real one lacks, and can choose the wrong order."], "structure": {"cell": {"a": 5.596}, "sites": [["Co", "1a", 0, 0, 0], ["Co", "3c", 0, 0.5, 0.5], ["Co", "3d", 0.5, 0, 0], ["Ni", "1b", 0.5, 0.5, 0.5], ["Ni", "8g", 0.2489, 0.2489, 0.2489]], "relaxed_in": "r²SCAN", "starting_structure": "a guess, made by putting other elements into another crystal's structure, and relaxing or resizing it with learned potentials"}, "values": {"anisotropy_constant_MJ_per_m3": null, "spin_magnetisation_T": 1.35, "orbital_moments_μB": {"spins along a": {"Co1": 0.081, "Co2": 0.076, "Co3": 0.078, "Ni1": 0.036, "Ni2": 0.063}}}, "ground_state": {"method": "r²SCAN", "program": "dft", "energy_above_hull_meV_per_atom": 141, "magnetic_order": "ferromagnetic"}, "notes_on_the_results": {"notes": ["Spin–orbit coupling is added to the collinear state by second variation. In r²SCAN the spin moments within atomic spheres are Co1 2.07, Co2 2.06, Co3 2.05, Ni1 0.67, Ni2 0.80 μB.", "The crystal and its order are cubic, so to second order in the coupling no direction is favoured. The fourth-order constant that is left isn't calculated. In a metal it is usually some hundredths of a MJ/m³, but can be much more where an atom has a large orbital moment."]}, "run_times": {"this_property": ["r²SCAN single point with force-theorem magnetic anisotropy (16 atoms, 256 k-points, spin-polarised): 1.9 min on 4 vCPUs (AMD EPYC)."]}}